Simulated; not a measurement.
{"formula": "Zr3RhCu2", "space_group": "Cmmm", "property": "electric field gradients and quadrupole couplings", "method": {"name": "r²SCAN", "program": "dft", "known_error": "In our tests on 74 crystals, 83 quadrupole couplings of various elements lay typically 10% from the measured ones, and within 25% four times in five, though small ones can be far off."}, "notes": ["The gradients are for atoms at rest. Vzz is the tensor's principal value of largest size. A coupling is the size of eQVzz/h, for the isotope's tabulated quadrupole moment Q (Stone, IAEA, INDC(NDS)-0833, 2021). A site's number counts its element's sites in the structure's order."], "caution": "Some of these results are doubtful; see the notes after them.", "values": {"sites": {"Zr1": {"Vzz_1e21_V_per_m2": 4.01, "asymmetry": 0.26, "isotope": "91Zr", "quadrupole_coupling_size_MHz": 17.1, "highest_NQR_line_MHz": 5.05}, "Zr2": {"Vzz_1e21_V_per_m2": 1.79, "asymmetry": 0.26, "isotope": "91Zr", "quadrupole_coupling_size_MHz": 7.6, "highest_NQR_line_MHz": 2.25}, "Rh": {"Vzz_1e21_V_per_m2": -3.09, "asymmetry": 0.79}, "Cu": {"Vzz_1e21_V_per_m2": -0.62, "asymmetry": 0.03, "Vzz_axis": "along c", "isotope": "63Cu", "quadrupole_coupling_size_MHz": 3.3, "highest_NQR_line_MHz": 1.65}}}, "structure": {"cell": {"a": 4.58, "b": 13.706, "c": 3.327}, "sites": [["Zr", "2a", 0, 0, 0], ["Zr", "4i", 0, 0.3351, 0], ["Rh", "2c", 0.5, 0, 0.5], ["Cu", "4j", 0, 0.1726, 0.5]], "relaxed_in": "r²SCAN", "starting_structure": "a calculated one from the Alexandria database"}, "ground_state": {"method": "r²SCAN", "program": "dft", "energy_above_hull_meV_per_atom": 57, "magnetic_order": "none"}, "notes_on_the_results": {"notes": ["By Löwdin's projections, Cu's d orbitals hold 9.66 electrons, and dxy + dx²−y² − (dxz + dyz)/2 − dz² is 0.00, with z along the axis of Vzz. These counts move charge from anions to cations, so they compare only between sites with like neighbours, and to about 0.03 electron. A positive imbalance makes Vzz more positive, but uneven p orbitals, which aren't counted, often outweigh it.", "At Zr1, Zr2 and Rh, a coarser mesh of k-points may change the gradient by up to a quarter, or by 0.04 × 10²¹ V/m² where it is small."]}, "run_times": {"this_property": ["r²SCAN single point with electric field gradients (6 atoms, 3,900 k-points): 21 s on 16 vCPUs (AMD EPYC).", "r²SCAN single point with electric field gradients (6 atoms, 1,800 k-points): 35 s on 4 vCPUs (AMD EPYC).", "r²SCAN single point (6 atoms, 864 k-points): 25 s on 4 vCPUs (AMD EPYC).", "Together these used 9.6 vCPU-minutes."]}}